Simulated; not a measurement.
{"formula": "Y4Co", "space_group": "Fdd2", "property": "Bader charges", "method": {"name": "r²SCAN, with Bader's analysis of the density", "program": "our DFT code", "known_error": "In our tests on over 100 crystals, our DFT code's and VASP's mean charges of an element differed by 0.01 e in the median, and by about 0.3 e at most, in perchlorates, where our DFT code's match a calculation with all the electrons."}, "notes": ["Sites are numbered by element in the order of the structure's list, and are given only where an element's atoms differ by 0.05 e or more.", "A Bader charge is not an oxidation state: in a salt it's usually smaller, and in an alloy it also counts how the atoms share the space.", "Our own script averages the atoms' charges, and gives any maximum of the density on a bond between two like atoms of a non-metal or metalloid to those atoms.", "Electrons between the atoms, as in an electride, count as an atom's unless the density has a maximum there.", "The remaining notes are on the crystal's structure and ground state.", "r²SCAN puts the magnetic metals Cr, Fe and Co too low in energy beside many of their compounds, so one that has been made can seem unstable, most of all where that element is among its competing phases."], "caution": "The crystal's structure or ground state is in some doubt; see the notes after the results.", "values": {"mean_charges_e": {"Y": 0.72, "Co": -2.87}, "charges_of_unlike_sites_e": {"Y1": 0.45, "Y2": 0.99}, "mean_basin_volumes_Å3": {"Y": 27.9, "Co": 35.8}}, "structure": {"cell": {"a": 12.452, "b": 12.87, "c": 7.355}, "sites": [["Y", "16b", 0.1188, 0.1679, 0], ["Y", "16b", 0.1207, 0.1668, 0.5072], ["Co", "8a", 0, 0, 0.5088]], "relaxed_in": "r²SCAN", "starting_structure": "a calculated one from the Alexandria database"}, "ground_state": {"method": "r²SCAN", "program": "our DFT code", "energy_above_hull_meV_per_atom": 69, "magnetic_order": "ferromagnetic", "kind_of_order_is_decided_in_this_method": false}, "notes_on_the_results": {"notes": ["The remaining notes are on the crystal's structure and ground state.", "The magnetic order is undecided, since the lowest states are too close to rank with confidence. DFT often gives a metal weak moments that the real one lacks, so this one's may not be real."]}, "run_times": {"this_property": ["Our DFT code, r²SCAN single point with Bader charges, 2 runs (10 atoms, 7×7×7 k-mesh, spin-polarised): 88 s to 2.4 min each on 16 vCPUs (AMD EPYC)."]}}